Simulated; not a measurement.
{"formula": "Ir4GaAl3", "space_group": "P4/mmm", "property": "optical response and colour of a metal", "method": {"name": "r²SCAN", "program": "dft", "known_error": "In our tests on 21 metals, its reflectance near 633 nm missed the measured one by 4 percentage points in the median, but by 19 to 28 in copper, TiN and AuAl₂, and in an earlier test by 38 in VN."}, "notes": ["The spectrum is that of independent particles, without local fields or spin–orbit coupling. The free electrons' damping isn't calculated, but taken as 0.1 eV. The transitions between bands are smeared by 0.1 eV, and their lifetimes, which would smooth peaks and dips, are left out.", "A reflectance is a flat surface's at normal incidence, and the colour is that of its mirror reflection in daylight. They and ε are means over polarisations. The film is free-standing and has that mean ε, and the sunlight is AM1.5G. The sphere is far smaller than the wavelength, and a value for a range is a mean over photon energy.", "The lowest plasmon is taken as the first energy at which ε₁ rises through zero with an ε₂ under 2, or under 5 if that zero is sharp. The strongest peak of energy loss can lie far higher. Over 8 eV ε₁ often grazes zero, so the plasmon can be many eV wide, and another zero could have counted. Its energy hasn't been tested against measurement."], "structure": {"cell": {"a": 3.002, "c": 12}, "sites": [["Ir", "2g", 0, 0, 0.1266], ["Ir", "2g", 0, 0, 0.3755], ["Ga", "1c", 0.5, 0.5, 0], ["Al", "1d", 0.5, 0.5, 0.5], ["Al", "2h", 0.5, 0.5, 0.2511]], "relaxed_in": "r²SCAN", "starting_structure": "a calculated one from the Alexandria database"}, "values": {"unscreened_plasma_energy_of_free_electrons_eV": 4.33, "least_unscreened_plasma_energy_over_polarisations_eV": 4.19, "polarisation_of_plasmon_and_onset": "none, as they are those of the mean ε", "lowest_plasmon_eV": 21.75, "interband_onset_eV": null, "reflectance_percent": {"450 nm": 41, "550 nm": 43, "633 nm": 47, "650 nm": 48}, "permittivity_at_633_nm": {"ε1": 2.2, "ε2": 15}, "interband_ε2": {"0.5 eV": 19, "0.75 eV": 29, "1 eV": 28, "1.25 eV": 23, "1.5 eV": 20, "2 eV": 15, "3 eV": 12, "5 eV": 8.0}, "colour_CIELAB": {"L*": 72, "a*": 2, "b*": 3, "C*": 4}, "sunlight_absorbed_by_an_opaque_piece_percent": 49, "daylight_through_a_10_nm_film_percent": 32, "width_of_hyperbolic_range_eV": 0.0, "absorption_of_a_small_sphere_in_water_um2_per_um3": {"400 to 700 nm": 15, "700 to 1350 nm": 6.3}, "mean_interband_ε2_from_800_to_2500_nm": 25}, "ground_state": {"method": "r²SCAN", "program": "dft", "energy_above_hull_meV_per_atom": 6, "magnetic_order": "none"}, "notes_on_the_results": {"notes": ["The free electrons' plasma energy is 4.33 eV (4.4 across c and 4.2 along c). The mean ε₁ first rises through zero at 1.28 eV, but with an ε₂ of 24 that is too damped to count as a plasmon. The lowest zero that is sharp, or has little loss, is the plasmon at 21.75 eV.", "Up to 8 eV, the mean ε₂ of the transitions between bands has local peaks of 30 at 0.8 eV, 13 at 4.1 eV and 11 at 7.5 eV. It is already over 1 at 0.3 eV, the lowest energy that is looked at, so no onset is given. A clear window, in which it stays under 1 just above the plasmon, is looked for only where the plasmon lies under 5 eV.", "The absorption of a small sphere of it in water has no strong, clear peak between 0.5 and 5 eV, but rises to 55 μm² per μm³ by 5 eV. The sphere's plasmon needs ε₁ near −3.5 and a small ε₂.", "From 1.02 eV to 1.11 eV, ε₁ is negative for one polarisation and positive for another. But to count as hyperbolic it has to be larger in size than ε₂ in both, and no such range is 0.05 eV wide. Within that stretch it comes nearest at 1.06 eV, where ε is −0.21 + 28i across c and 0.04 + 29i along c."]}, "run_times": {"this_property": ["r²SCAN single point with independent-particle optics (8 atoms, 588 k-points, 147-point k-mesh for the optics, 102 bands, k·p interpolation between the k-points): 4.9 min on 4 vCPUs (AMD EPYC)."]}}